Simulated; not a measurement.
{"formula": "Y2Ti2O7", "space_group": "Fd-3m", "property": "refractive index and optical absorption", "method": {"name": "r²SCAN by independent particles, moved to HSE06's gap, without excitons, local fields, phonons or spin–orbit coupling", "program": "dft", "known_error": "In our tests on 54 crystals with direct gaps over 1.2 eV, it missed the refractive index measured below the gap by 3% on average, while Abbe numbers were about a quarter too high, and absorption near the edge was often only half the measured."}, "notes": ["The onsets share the error of HSE06's gap. In our tests on 35 oxides of early transition metals to which it gave over 4 eV, HSE06's gap was always wider than the measured one, mostly an edge of absorption, by 1.0 eV on average.", "The remaining notes are on the crystal's structure and ground state.", "A real form can lie above another if it is made at high pressure or temperature. DFT can also misrank two forms, as r²SCAN puts rutile above anatase, and hcp Co above bcc.", "In a wide-gap oxide of Ti, V, Nb, Ta, Mo or W, the gap in r²SCAN is typically 0 to 15% below the measured edge of absorption, by our tests."], "values": {"refractive_index_at_long_wavelengths": 2.18, "electronic_permittivity": 4.75, "refractive_index_at_589_nm": 2.25, "abbe_number": 24, "onset_of_direct_absorption_at_1_per_μm_eV": 4.52, "onset_above_band_gap_eV": 0.03, "onset_of_direct_absorption_at_10_per_μm_eV": 4.76, "direct_absorption_at_589_nm_per_μm": 0, "efficiency_of_an_ideal_solar_cell_0.5_μm_thick_by_direct_absorption_percent": 0.0}, "measured": ["Measured: refractive index 2.34 (quoted bulk value)."], "structure": {"origin_choice": 2, "cell": {"a": 10.095}, "sites": [["Y", "16c", 0, 0, 0], ["Ti", "16d", 0.5, 0.5, 0.5], ["O", "8a", 0.125, 0.125, 0.125], ["O", "48f", 0.4204, 0.125, 0.125]], "relaxed_in": "r²SCAN", "starting_structure": "a measured one from the Crystallography Open Database"}, "ground_state": {"method": "r²SCAN", "program": "dft", "energy_above_hull_meV_per_atom": 9, "magnetic_order": "none"}, "notes_on_the_results": {"notes": ["Every transition is moved up by 1.21 eV, which makes the least direct gap 4.51 eV, as in HSE06. That is also its band gap, to within 0.02 eV.", "The transition across r²SCAN's least direct gap, at Γ, is allowed: its Kane energy 2|p|²/m is 1.8 eV, as a mean over polarisations. Several states lie at each end, and the Kane energy is summed over those at one end.", "Up to 12 eV, the mean ε₂, smoothed, has peaks of 6.4 at 5.8 eV, 6.3 at 8.7 eV and 6.3 at 9.6 eV.", "The remaining notes are on the crystal's structure and ground state.", "The crystal lies 9 meV per atom above another structure of this formula, one built by analogy with a form of Nd₂Ti₂O₇, in space group P2_1."]}, "run_times": {"this_property": ["HSE06 single point with band energies (22 atoms, 3×3×3 k-mesh, bands at 3 k-points): 31 s on 16 vCPUs (AMD EPYC).", "r²SCAN single point with independent-particle optics, 2 runs (22 atoms, 4×4×4 k-mesh): 13 s (1 k-point for the optics, 73 empty bands) and 3.1 min (99 empty bands) on 4 vCPUs (AMD EPYC).", "Together these used 22 vCPU-minutes."]}}